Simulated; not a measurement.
{"formula": "SrIrGa6", "space_group": "P4/mmm", "property": "optical response and colour of a metal", "method": {"name": "r²SCAN", "program": "dft", "known_error": "In our tests on 21 metals, its reflectance near 633 nm missed the measured one by 4 percentage points in the median, but by 19 to 28 in copper, TiN and AuAl₂, and in an earlier test by 38 in VN."}, "notes": ["The spectrum is that of independent particles, without local fields or spin–orbit coupling. The free electrons' damping isn't calculated, but taken as 0.1 eV. The transitions between bands are smeared by 0.1 eV, and their lifetimes, which would smooth peaks and dips, are left out.", "A reflectance is a flat surface's at normal incidence, and the colour is that of its mirror reflection in daylight. They and ε are means over polarisations. The film is free-standing and has that mean ε, and the sunlight is AM1.5G. The sphere is far smaller than the wavelength, and a value for a range is a mean over photon energy. The dip is the lowest clear local minimum from 390 to 750 nm, and its place is only rough.", "The lowest plasmon is taken as the first energy at which ε₁ rises through zero with an ε₂ under 2, or under 5 if that zero is sharp. The strongest peak of energy loss can lie far higher. Over 8 eV ε₁ often grazes zero, so the plasmon can be many eV wide, and another zero could have counted. Its energy hasn't been tested against measurement."], "structure": {"cell": {"a": 4.311, "c": 8.286}, "sites": [["Sr", "1a", 0, 0, 0], ["Ir", "1b", 0, 0, 0.5], ["Ga", "2h", 0.5, 0.5, 0.1493], ["Ga", "4i", 0, 0.5, 0.3345]], "relaxed_in": "r²SCAN", "starting_structure": "a calculated one from the Alexandria database"}, "values": {"unscreened_plasma_energy_of_free_electrons_eV": 5.23, "least_unscreened_plasma_energy_over_polarisations_eV": 4.1, "polarisation_of_plasmon_and_onset": "across c", "lowest_plasmon_eV": 14.09, "interband_onset_eV": null, "reflectance_percent": {"450 nm": 49, "550 nm": 56, "633 nm": 63, "650 nm": 65}, "permittivity_at_633_nm": {"ε1": -8.4, "ε2": 18}, "dip_in_reflectance": {"wavelength_nm": 480, "reflectance_percent": 48}, "interband_ε2": {"0.5 eV": 69, "0.75 eV": 58, "1 eV": 40, "1.25 eV": 26, "1.5 eV": 19, "2 eV": 17, "3 eV": 13, "5 eV": 7.1}, "plasmonic_quality_−ε1/ε2_at_633_nm": 0.46, "colour_CIELAB": {"L*": 80, "a*": 4, "b*": 7, "C*": 8}, "sunlight_absorbed_by_an_opaque_piece_percent": 36, "daylight_through_a_10_nm_film_percent": 29, "width_of_hyperbolic_range_eV": 0.0, "absorption_of_a_small_sphere_in_water_um2_per_um3": {"400 to 700 nm": 18, "700 to 1350 nm": 4.8}, "mean_interband_ε2_from_800_to_2500_nm": 41}, "ground_state": {"method": "r²SCAN", "program": "dft", "energy_above_hull_meV_per_atom": 16, "magnetic_order": "none"}, "notes_on_the_results": {"notes": ["The free electrons' plasma energy is 5.23 eV (5.7 across c and 4.1 along c). The plasmon is given for light polarised across c, where the crystal conducts best. With the transitions between bands, the lowest plasmon lies at 14.09 eV, where that polarisation's ε₁ rises through zero and ε₂, with the free electrons' part, is 0.44.", "For light polarised across c, the ε₂ of the transitions between bands is already over 1 at 0.3 eV, the lowest energy that is looked at, so no onset is given. A clear window, in which it stays under 1 just above the plasmon, is looked for only where the plasmon lies under 5 eV.", "The absorption of a small sphere of it in water has no strong, clear peak between 0.5 and 5 eV, but rises to 75 μm² per μm³ by 5 eV. The sphere's plasmon needs ε₁ near −3.5 and a small ε₂.", "From 2.30 eV to 3.46 eV, ε₁ is negative for one polarisation and positive for another. But to count as hyperbolic it has to be larger in size than ε₂ in both, and no such range is 0.05 eV wide. Within that stretch it comes nearest at 2.49 eV, where ε is −4.9 + 14i across c and 3.0 + 8.3i along c."]}, "run_times": {"this_property": ["r²SCAN single point with independent-particle optics (8 atoms, 384 k-points, 55 empty bands): 16 min on 4 vCPUs (AMD EPYC)."]}}